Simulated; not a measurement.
{"formula": "AgPO3", "space_group": "P2_1/c", "property": "surface energy and band edges", "of": {"face": "(1 0 -1)", "termination": "O, with Ag at 0.16 Å, PO2 at 1.11 Å, O at 1.58 Å and P at 2.29 Å beneath it as cut"}, "method": {"name": "r²SCAN on a slab, with HSE06 for the band edges that are marked so", "program": "dft", "known_error": "In our tests on ten faces, ionisation energies were on average 0.4 eV off in HSE06 and 0.8 in r²SCAN, and up to 1.1 and 1.7 too low (MgO), and seven faces' affinities 0.3 and 0.4 eV off on average, and up to 0.9 and 1.2; the surface energy is untested."}, "notes": ["The band edges are the crystal's own, and leave out the face's states in the gap.", "The cut isn't flat, but goes round some atoms.", "The slab is bare and stoichiometric. A learned potential (PET-OMat) chose its cut and starting positions, from which r²SCAN relaxed it, with its middle held. A reconstruction may have been missed.", "The remaining notes are on the crystal's structure and ground state.", "r²SCAN puts Cu's and Ag's filled d levels too high, so such a compound's gap is typically 0.8 to 1.5 eV too narrow, and can close."], "values": {"surface_energy_J_per_m2": 0.34, "ionisation_energy_eV": 6.65, "electron_affinity_eV": 4.18, "ionisation_energy_hse06_eV": 7.57, "electron_affinity_hse06_eV": 3.75, "gap_at_face_eV": 2.31, "filled_surface_states_above_valence_top_eV": 0.15, "tensile_surface_stress_averaged_over_directions_N_per_m": 0.2, "outer_atoms_move_out_from_slab_middle_A": {"O": 0.0}}, "structure": {"cell": {"a": 7.348, "b": 5.972, "c": 13.643, "beta": 118.53}, "sites": [["Ag", "4e", 0.0068, 0.1737, 0.1208], ["Ag", "4e", 0.2323, 0.0869, 0.4644], ["P", "4e", 0.242, 0.696, 0.2284], ["P", "4e", 0.435, 0.6065, 0.6115], ["O", "4e", 0.1166, 0.6379, 0.7525], ["O", "4e", 0.1339, 0.5512, 0.1267], ["O", "4e", 0.2449, 0.0323, 0.0443], ["O", "4e", 0.3617, 0.5461, 0.3376], ["O", "4e", 0.4341, 0.6829, 0.7246], ["O", "4e", 0.4777, 0.7, 0.0569]], "relaxed_in": "r²SCAN", "starting_structure": "a measured one from the Crystallography Open Database", "slab": {"atoms": 120, "thickness_A": 22.0, "surface_cell": {"a": 5.97, "b": 12.02, "gamma": 90.0}}}, "ground_state": {"method": "r²SCAN", "program": "dft", "energy_above_hull_meV_per_atom": 0, "magnetic_order": "none"}, "notes_on_the_results": {"notes": ["The cut breaks 13.9 Ag–O (2.37 to 2.56 Å) bonds per nm², besides 2.8 Ag–O (2.92 Å) contacts, for the two new faces together."]}, "run_times": {"this_property": ["The learned potential PET-OMat, first guess at the structure, which DFT may not use (40 atoms): 22 s on 4 vCPUs (AMD EPYC).", "The learned potential PET-OMat, screening and relaxations of candidate slabs, 4 runs: from 3.9 min (at most 128 atoms, 1 face) to 23 min (at most 128 atoms, 13 faces) on 16 vCPUs (AMD EPYC), summing to 46 min.", "r²SCAN relaxation in a fixed cell, 6 runs (cell with vacuum): from 24 s (40 atoms, 9 k-points, 8 steps) to 3.4 min (120 atoms, 6 k-points, 9 steps) on 16 vCPUs (AMD EPYC), summing to 7.8 min.", "r²SCAN single point, 12 runs: from 10 s (40 atoms, 6 k-points, cell with vacuum) to 79 s (120 atoms, 8 k-points, cell with vacuum) on 16 vCPUs (AMD EPYC), summing to 5.6 min.", "r²SCAN single point with band energies, 3 runs (cell with vacuum): from 69 s (80 atoms, 12 k-points, bands at 29 k-points) to 2.0 min (120 atoms, 8 k-points, bands at 22 k-points) on 16 vCPUs (AMD EPYC), summing to 5.2 min.", "r²SCAN single point with band energies, 2 runs (40 atoms, 18 k-points, bands at 1 k-point): 19 to 20 s each on 4 vCPUs (AMD EPYC).", "HSE06 single point with band energies (40 atoms, 18 k-points, bands at 1 k-point): 36 s on 16 vCPUs (AMD EPYC).", "HSE06 single point, 3 runs (cell with vacuum): from 53 s (40 atoms, 6 k-points) to 2.1 min (80 atoms, 3 k-points) on 16 vCPUs (AMD EPYC), summing to 4.8 min.", "Together these used 19 vCPU-hours.", "These runs were for 3 cuts of its faces together."]}}